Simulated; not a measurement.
{"material": "amorphous LaScO₃ on 4H-SiC", "family": "amorphous insulators on GaN and silicon carbide", "design": {"channel": "4H-SiC", "host": "La", "guest": "Sc", "share": 0.5, "nitrogen": 0}, "what": "one cell of amorphous LaScO₃", "formula": "La20Sc20O60", "method": "Quenched from the melt with the learned potential PET-MAD, which also gave the vibrations, and relaxed with its cell in r²SCAN (our DFT code). The gap with vibrations is from one snapshot, so its difference from the gap at rest is noisy. A gap is at Γ. It passes over one filled level for every 20 anions, and up to as many empty ones that are spread over fewer than ten atoms. The optical permittivity is from r²SCAN in VASP.", "check_against_measurements": {"summary": "Barriers for holes were compared with 18 photoemission values from three groups, mostly of simple oxides on GaN. A change of insulator within one group's values was 0.63 eV off, against 1.03 eV for predicting no change, but among the metal oxides alone it was hardly better than predicting no change. Barriers for electrons failed the same check (1.6 eV off, no better than no change), and oxynitrides, the interface's own dipole and the other properties are unchecked.", "properties": {"barrier for holes": {"bar": "missed, with an error in a change of 0.63 eV, where 0.5 was allowed and predicting no change gives 1.03", "least_change_taken_as_resolved": "0.65 eV"}}, "failed": {"barrier for electrons": "an error in a change of 1.63 eV, against a bar of 0.50 and 1.60 for predicting no change"}}, "known_limit": "Against 12 measured cases on GaN and SiC, ten of this method's conduction edges were within about 0.8 eV, as often high as low. MgO's was about 3 eV too low, and that of an oxide of Al and Ti 1.5 eV too high. So a change in the barrier for electrons between insulators was no better than predicting none.", "caveats": ["By our own rule, a cell is partly crystallised if its cations' strongest Bragg peak is over half a perfect crystal's. Glassy ones have 0.15 to 0.4 of it, and some lie between.", "The hybrid's gaps of these glasses can miss those of real films by about 2 eV either way. Silica's is 9.9 eV against a measured 8.9 (Afanas'ev and Stesmans, 2000), and MgO's barriers on GaN are 2.3 eV for holes and 0.1 for electrons, against a measured 1.2 and 2.8 (Supardan and colleagues, 2019)."], "quench_ps": 13.8, "partly_crystallised": false, "density_g_cm3": 4.857, "optical_permittivity_zz": 4.025, "gap_ev": {"r2scan": 3.843, "hse06": 4.864, "dielectric_dependent_pbe0": 5.592, "dielectric_dependent_pbe0_with_vibrations": 5.417}, "cations": {"La": {"anions_around": 6.35, "median_bond_angstrom": 2.481}, "Sc": {"anions_around": 5.55, "median_bond_angstrom": 2.102}}, "largest_force_left_ev_angstrom": 0.043, "structure_from_learned_potential": {"lattice_angstrom": [[11.64, 0.0, 0.0], [0.0, 11.64, 0.0], [0.0, 0.0, 11.64]], "sites_fractional": [["O", 0.8583, 0.7358, 0.783], ["La", 0.3446, 0.8449, 0.5001], ["La", 0.6168, 0.7004, 0.4874], ["La", 0.8963, 0.5261, 0.4282], ["O", 0.5776, 0.0531, 0.435], ["O", 0.6807, 0.6245, 0.0934], ["O", 0.3318, 0.2479, 0.3057], ["La", 0.7464, 0.9117, 0.8181], ["La", 0.8645, 0.6349, 0.9799], ["Sc", 0.6794, 0.2494, 0.1012], ["O", 0.7274, 0.4966, 0.855], ["O", 0.5872, 0.4109, 0.0956], ["La", 0.083, 0.385, 0.6738], ["Sc", 0.6596, 0.3433, 0.8134], ["O", 0.1667, 0.7776, 0.5558], ["O", 0.784, 0.6166, 0.571], ["O", 0.1423, 0.5949, 0.3463], ["O", 0.9834, 0.4759, 0.9656], ["La", 0.3269, 0.1735, 0.664], ["O", 0.2433, 0.8278, 0.3133], ["Sc", 0.5117, 0.7675, 0.7855], ["La", 0.8119, 0.7963, 0.2672], ["O", 0.3179, 0.4613, 0.2474], ["O", 0.5584, 0.6155, 0.6651], ["O", 0.7915, 0.0615, 0.6708], ["Sc", 0.8259, 0.2403, 0.6229], ["O", 0.4273, 0.0199, 0.243], ["Sc", 0.6176, 0.7917, 0.0442], ["O", 0.2675, 0.0065, 0.0307], ["La", 0.939, 0.2821, 0.957], ["O", 0.9766, 0.7683, 0.3799], ["O", 0.7739, 0.3967, 0.3116], ["Sc", 0.6152, 0.0365, 0.2578], ["O", 0.2176, 0.5902, 0.696], ["O", 0.451, 0.7419, 0.352], ["O", 0.5599, 0.9016, 0.9014], ["O", 0.2802, 0.3484, 0.761], ["La", 0.9073, 0.2314, 0.3325], ["O", 0.4398, 0.6272, 0.8691], ["O", 0.9346, 0.2636, 0.7561], ["O", 0.7925, 0.0149, 0.2992], ["Sc", 0.4196, 0.847, 0.2213], ["Sc", 0.4479, 0.3471, 0.1972], ["O", 0.1057, 0.2851, 0.0793], ["Sc", 0.3242, 0.3921, 0.4169], ["O", 0.2094, 0.7417, 0.9101], ["La", 0.1173, 0.9005, 0.9789], ["O", 0.5746, 0.2221, 0.2559], ["O", 0.4446, 0.7538, 0.0784], ["La", 0.9382, 0.7711, 0.588], ["O", 0.6815, 0.3233, 0.646], ["O", 0.0131, 0.576, 0.5775], ["Sc", 0.5824, 0.5447, 0.9529], ["O", 0.6467, 0.8168, 0.6826], ["O", 0.9636, 0.6404, 0.1572], ["O", 0.6498, 0.6992, 0.8883], ["O", 0.3667, 0.8171, 0.6994], ["O", 0.3461, 0.5685, 0.4742], ["O", 0.1382, 0.1785, 0.6571], ["La", 0.867, 0.0209, 0.1036], ["O", 0.846, 0.2254, 0.1373], ["O", 0.9739, 0.0562, 0.9356], ["O", 0.2929, 0.4779, 0.9912], ["O", 0.4264, 0.2766, 0.5123], ["O", 0.0598, 0.1169, 0.2854], ["La", 0.6198, 0.3099, 0.4436], ["Sc", 0.0874, 0.7285, 0.2412], ["Sc", 0.6631, 0.5085, 0.2328], ["Sc", 0.7587, 0.0085, 0.4935], ["O", 0.5076, 0.4073, 0.8555], ["La", 0.1318, 0.4795, 0.1109], ["Sc", 0.4182, 0.1209, 0.3896], ["O", 0.6526, 0.079, 0.088], ["La", 0.0878, 0.9547, 0.3866], ["O", 0.5326, 0.451, 0.3302], ["La", 0.4589, 0.0571, 0.9889], ["O", 0.9294, 0.3438, 0.5187], ["O", 0.7894, 0.8473, 0.0262], ["La", 0.2194, 0.1544, 0.1635], ["Sc", 0.1729, 0.5968, 0.5199], ["O", 0.226, 0.6651, 0.1448], ["La", 0.0048, 0.0574, 0.7181], ["O", 0.0859, 0.883, 0.768], ["O", 0.4171, 0.1699, 0.8405], ["O", 0.0204, 0.8877, 0.1711], ["O", 0.6048, 0.8669, 0.2053], ["O", 0.7327, 0.6297, 0.3375], ["O", 0.1904, 0.4058, 0.5147], ["Sc", 0.3139, 0.6235, 0.303], ["O", 0.3867, 0.2453, 0.0667], ["O", 0.7283, 0.2511, 0.9336], ["O", 0.3042, 0.0366, 0.4855], ["Sc", 0.2072, 0.759, 0.7375], ["Sc", 0.3228, 0.6527, 0.9962], ["La", 0.3935, 0.5096, 0.6951], ["O", 0.777, 0.1813, 0.4659], ["Sc", 0.3627, 0.3318, 0.9148], ["O", 0.9539, 0.975, 0.5289], ["O", 0.7552, 0.8392, 0.4614], ["Sc", 0.7224, 0.6324, 0.733]]}, "structure_after_r2scan": {"lattice_angstrom": [[11.774, 0.217, -0.291], [0.217, 11.692, -0.036], [-0.291, -0.036, 11.527]], "sites_fractional": [["O", 0.844, 0.7408, 0.785], ["La", 0.3358, 0.8413, 0.5056], ["La", 0.6167, 0.715, 0.4883], ["La", 0.8882, 0.5335, 0.4315], ["O", 0.5977, 0.0784, 0.4274], ["O", 0.6828, 0.6165, 0.0889], ["O", 0.3347, 0.2519, 0.304], ["La", 0.731, 0.9145, 0.8114], ["La", 0.8604, 0.6309, 0.9772], ["Sc", 0.673, 0.2483, 0.092], ["O", 0.73, 0.4919, 0.85], ["O", 0.5755, 0.4114, 0.087], ["La", 0.0883, 0.3924, 0.68], ["Sc", 0.668, 0.3415, 0.7971], ["O", 0.1572, 0.779, 0.5609], ["O", 0.7819, 0.6195, 0.5751], ["O", 0.1388, 0.5796, 0.341], ["O", 0.9904, 0.4725, 0.9556], ["La", 0.3243, 0.1836, 0.6555], ["O", 0.2221, 0.8095, 0.3322], ["Sc", 0.5035, 0.7637, 0.7845], ["La", 0.8047, 0.793, 0.266], ["O", 0.3196, 0.469, 0.248], ["O", 0.5539, 0.6207, 0.6627], ["O", 0.7992, 0.0672, 0.6689], ["Sc", 0.8466, 0.2485, 0.6115], ["O", 0.4327, 0.0217, 0.245], ["Sc", 0.6169, 0.7855, 0.0382], ["O", 0.2617, 0.999, 0.0435], ["La", 0.9335, 0.2846, 0.9636], ["O", 0.967, 0.7501, 0.384], ["O", 0.7743, 0.402, 0.3048], ["Sc", 0.6176, 0.0419, 0.25], ["O", 0.2201, 0.5933, 0.6978], ["O", 0.4474, 0.7492, 0.3533], ["O", 0.5506, 0.8955, 0.9034], ["O", 0.28, 0.3534, 0.7667], ["La", 0.9354, 0.2553, 0.3188], ["O", 0.4398, 0.6209, 0.8694], ["O", 0.9429, 0.2686, 0.7597], ["O", 0.79, 0.9998, 0.2919], ["Sc", 0.4357, 0.8491, 0.2178], ["Sc", 0.4409, 0.3517, 0.1884], ["O", 0.076, 0.2982, 0.1319], ["Sc", 0.3341, 0.3959, 0.4153], ["O", 0.2181, 0.7426, 0.9133], ["La", 0.1168, 0.8867, 0.9939], ["O", 0.5733, 0.2237, 0.239], ["O", 0.449, 0.7466, 0.0804], ["La", 0.936, 0.7715, 0.6006], ["O", 0.7011, 0.3301, 0.6298], ["O", 0.0165, 0.5766, 0.5817], ["Sc", 0.5844, 0.537, 0.9465], ["O", 0.6242, 0.8268, 0.6795], ["O", 0.963, 0.6314, 0.1516], ["O", 0.6463, 0.6941, 0.8844], ["O", 0.3554, 0.82, 0.7063], ["O", 0.3422, 0.5831, 0.4763], ["O", 0.1383, 0.1727, 0.6617], ["La", 0.8634, 0.0188, 0.102], ["O", 0.8369, 0.2204, 0.1396], ["O", 0.9853, 0.0621, 0.9496], ["O", 0.3067, 0.4723, 0.0024], ["O", 0.4387, 0.279, 0.5104], ["O", 0.0649, 0.1085, 0.2894], ["La", 0.6314, 0.2969, 0.43], ["Sc", 0.0773, 0.7188, 0.2471], ["Sc", 0.6553, 0.5088, 0.232], ["Sc", 0.7755, 0.0158, 0.4889], ["O", 0.5156, 0.4006, 0.8406], ["La", 0.1349, 0.4836, 0.111], ["Sc", 0.427, 0.1239, 0.3921], ["O", 0.6464, 0.0789, 0.0771], ["La", 0.0721, 0.9428, 0.3884], ["O", 0.5315, 0.4454, 0.3272], ["La", 0.4459, 0.0513, 0.9885], ["O", 0.945, 0.3527, 0.5176], ["O", 0.783, 0.8427, 0.0279], ["La", 0.2149, 0.1557, 0.1695], ["Sc", 0.1693, 0.5994, 0.5177], ["O", 0.2198, 0.6729, 0.1425], ["La", 0.0077, 0.0577, 0.73], ["O", 0.0686, 0.8718, 0.7771], ["O", 0.4184, 0.1669, 0.8377], ["O", 0.0097, 0.8787, 0.1791], ["O", 0.604, 0.8677, 0.2017], ["O", 0.7185, 0.6329, 0.3372], ["O", 0.215, 0.4074, 0.5292], ["Sc", 0.3097, 0.6323, 0.305], ["O", 0.3727, 0.2402, 0.0631], ["O", 0.7318, 0.2538, 0.9279], ["O", 0.3268, 0.0383, 0.4899], ["Sc", 0.2032, 0.7601, 0.7406], ["Sc", 0.3287, 0.6459, 0.0007], ["La", 0.3925, 0.5086, 0.687], ["O", 0.8109, 0.1827, 0.4501], ["Sc", 0.3752, 0.3326, 0.9119], ["O", 0.9545, 0.9684, 0.5362], ["O", 0.7569, 0.845, 0.4697], ["Sc", 0.7171, 0.6283, 0.7324]]}, "run_times": ["r²SCAN and HSE06 on the channel's crystal in our DFT code (8 atoms): 8 s on 16 vCPUs (Intel Xeon).", "melt, quench and vibrations of the glass with PET-MAD, 6 runs (100 atoms): 2,043 to 2,118 s each on 4 vCPUs (AMD EPYC).", "r²SCAN relaxation of the glass in our DFT code, 6 runs (100 atoms): 109 to 695 s each on 16 vCPUs (AMD EPYC, Intel Xeon).", "levels of the glass in our DFT code, once with HSE06 and twice with dielectric-dependent PBE0, 6 runs (100 atoms): 292 to 590 s each on 16 vCPUs (AMD EPYC, Intel Xeon).", "melt and quench of the insulator on the channel with PET-MAD, 10 runs (270 atoms): 639 to 3,447 s each on 16 vCPUs (AMD EPYC, Intel Xeon).", "r²SCAN relaxation of the stack in our DFT code, 10 runs (366 atoms): 250 to 533 s each on 16 vCPUs (AMD EPYC, Intel Xeon)."]}